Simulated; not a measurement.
{"subject": "Diffusion of one Cl adatom on Ag(110)", "series": ["Adatoms on Ag(110), in which the adatom changes", "Cl adatoms on metals' fcc (110) faces, in which the substrate's metal changes"], "substrate": "The cell has Ag₈₄ and one adatom, in 11.53 × 12.23 Å at 90°, and is 24.1 Å high. It was cut from the fcc crystal (a = 4.077 Å in r²SCAN+rVV10), with close-packed rows along x, and its lowest 36 atoms are held. The clean slab was relaxed in each semilocal method, also from one random shake, which found nothing lower by over 0.02 eV. No other reconstruction was tried, whatever the real face does.", "method": {"r²SCAN+rVV10": "Plane-wave PAW in the DFT code, with a cutoff of 450 eV (the middle of a smooth one), 3 × 3 k-points centred on Γ, Gaussian smearing of 0.15 eV extrapolated to zero, and a dipole correction. Sites and saddles were run without spin, unless a test of each found a lower magnetic state. Each site and saddle is converged to 0.03 eV/Å on DFT's own forces, and each saddle's DFT curvature along its path is negative or nearly zero, unless a doubt says otherwise. Forces had an SCF tolerance of 1e-6 eV an atom, which is looser than the default. Each energy had the default, and the program's search for lower electronic states.", "PBEsol": "Converged in the same way at its own lattice constant (-0.6%), with a cutoff of 420 eV. r²SCAN+rVV10's points didn't give its barriers, so it had a search of its own, from those paths.", "RPBE": "Converged in the same way at its own lattice constant (+3.3%), with a cutoff of 420 eV. r²SCAN+rVV10's points didn't give its barriers, so it had a search of its own, from those paths.", "search": "The learned potential PET-MAD-S v1.6.0, corrected to this case's 20 r²SCAN+rVV10 points, proposed the structures. From 7 unlike places it found 1 site and traced 2 paths between sites. Exchange with the surface's atoms isn't covered. Every energy here is DFT's, but which sites a saddle joins, and the stability of each point in other directions, rest on that corrected potential.", "left_out": "The energies have no zero-point or thermal part, and no spin–orbit coupling. The cell is neutral, and the surface has no defects but those named."}, "known_errors": ["Against 87 measured barriers on flat faces, mostly of metals, r²SCAN+rVV10's median error is 26% (0.08 eV), more often too high than too low, which misses our mark of 20%. Between cases that share an adatom or a substrate and differ by over 0.1 eV, it has the right order in 169 of 186 pairs, with a mean error of 47% of the mean difference. The measurements have errors too, and those of different laboratories sometimes differ severalfold. On the 67 that all three have, the median errors are 25% in r²SCAN+rVV10, 26% in PBEsol and 19% in RPBE.", "Against 26 measured adsorption energies of metal atoms, nearly all on metals, r²SCAN+rVV10's median error is 26% (0.53 eV; always guessing the measured median gives 15%), and it binds too strongly in 21. That misses our mark of 10%.", "A harder search from other starts, begun on another potential, was made for 24 random cases of this sort. It changed none of 31 barriers by over 0.03 eV, and 2 more had a value in only one of the searches. Rearranged structures are only met by chance, and it met one over 0.1 eV below the usual search's lowest in 1 of those cases. In one its lowest site was 1.6 eV (20%) higher.", "In 15 random cases on flat metals, two more layers with a finer k-mesh and more vacuum changed barriers by a mean of 0.01 eV (2% of their mean size) and at most 0.03 eV, and adsorption energies by a mean of 0.04 eV (1% or less of their mean size) and at most 0.14 eV. In 1 case the larger cell gave no barrier. In one more the two cells' lowest sites were unlike structures, 2.8 eV apart.", "In 11 random cases on flat metals, a wider cell changed barriers by a mean of 0.01 eV (3% of their mean size) and at most 0.07 eV, and adsorption energies by a mean of 0.04 eV (1% of their mean size) and at most 0.11 eV. In one more the two cells' lowest sites were unlike structures, 1.1 eV apart."], "meanings": "An adsorption energy is from the clean slab and the free atom, and is negative where the atom binds. A barrier for hopping is the highest saddle on the lowest route that was found from the adatom's lowest site to a copy of it, less that site's energy. A structure counts as rearranged, and not as a site, if an atom of the slab has left its place, or if the adatom lies over 2 Å below where it would touch the slab from above (by covalent radii).", "energies_eV": {"barrier for hopping, in the easiest direction": {"r²SCAN+rVV10": 0.018, "PBEsol": 0.034, "RPBE": 0.142}, "barrier for hopping, in any other direction": {"r²SCAN+rVV10": 0.032, "PBEsol": 0.034, "RPBE": 0.142}, "adsorption energy": {"r²SCAN+rVV10": -3.449, "PBEsol": -3.365, "RPBE": -2.874}}, "agreement_between_methods": ["The barrier for hopping spans 0.124 eV among these 3 methods, or 192% of their mean size.", "The adsorption energy spans 0.575 eV among these 3 methods, or 18% of their mean size.", "They agree on the sign of each energy that more than one of them gives."], "rates_per_second": {"about": "At 25, 100, 250 and 400 °C, for crossing one copy of that saddle from the site that its barrier counts from, by transition-state theory with no tunnelling or recrossing. Every method takes r²SCAN+rVV10's prefactors, which treat the adatom alone, on a held slab, as a quantum harmonic oscillator. The prefactors haven't been checked against measurements, and an error of 0.1 eV in a barrier changes a rate 49-fold at 25 °C and 5.6-fold at 400 °C.", "hopping, in the easiest direction": {"prefactor": "2.1e11, 2.1e11, 2.2e11, 2.2e11 (from vibrations of 0.9, 1.1 and 4.4 THz at the site, and 4.1 and 5.0 THz across the saddle)", "note": "The barrier is under 3 kT from 25 °C in r²SCAN+rVV10 and PBEsol, and from 400 °C in RPBE. The motion is then no longer by separate hops, and the rate is only a scale.", "r²SCAN+rVV10": "1.1e11, 1.2e11, 1.4e11, 1.6e11", "PBEsol": "5.7e10, 7.4e10, 1.0e11, 1.2e11", "RPBE": "8.4e8, 2.6e9, 9.2e9, 1.9e10", "fastest_over_slowest": "1.2e2, 47, 16, 8.5"}, "hopping, in any other direction": {"prefactor": "1.6e11, 1.6e11, 1.7e11, 1.7e11 (from vibrations of 0.9, 1.1 and 4.4 THz at the site, and 4.0 and 6.6 THz across the saddle)", "note": "The barrier is under 3 kT from 25 °C in r²SCAN+rVV10 and PBEsol, and from 400 °C in RPBE. The motion is then no longer by separate hops, and the rate is only a scale.", "r²SCAN+rVV10": "4.6e10, 6.0e10, 8.1e10, 9.6e10", "PBEsol": "4.3e10, 5.7e10, 7.8e10, 9.2e10", "RPBE": "6.4e8, 2.0e9, 7.1e9, 1.4e10", "fastest_over_slowest": "72, 31, 11, 6.7"}}, "routes_in_r²SCAN+rVV10": {"barrier for hopping, in the easiest direction": "The route runs along the close-packed rows. On the corrected potential the route has 1 move, of 2.9 Å, and advances by (2.9, 0.0) Å.", "barrier for hopping, in any other direction": "The route runs across the close-packed rows. On the corrected potential the route has 1 move, of 4.1 Å, and advances by (0.0, 4.1) Å."}, "sites_and_saddles_in_r²SCAN+rVV10": {"lowest site": {"place": "a hollow of the trough", "nearest_neighbours_A": "1 Ag at 2.78, 1 Ag at 2.79, 1 Ag at 2.92, 1 Ag at 2.94, 1 Ag at 2.96", "height_over_the_clean_slab's_outermost_atom_A": 1.46, "most_displaced_atom_of_the_slab": "Ag, by 0.14 Å", "adatom's_Bader_charge_e": -0.6, "adatom's_Hirshfeld_moment_muB": 0.0, "change_in_the_work_function_eV": 0.21, "atoms_around_the_adatom_A": "Cl 0.00 0.00 0.00; Ag 1.46 1.89 -1.42; Ag -1.48 1.89 -1.42; Ag -0.01 -0.13 -2.92; Ag 1.44 -2.13 -1.43; Ag -1.47 -2.13 -1.43; Ag 2.89 -0.12 -2.83; Ag -2.91 -0.12 -2.83"}, "saddle of the hop in the easiest direction": {"energy_over_the_lowest_site_eV": 0.018, "place": "a long bridge, in the trough", "nearest_neighbours_A": "2 Ag at 2.57", "height_over_the_clean_slab's_outermost_atom_A": 1.65, "most_displaced_atom_of_the_slab": "Ag, by 0.08 Å", "adatom's_Bader_charge_e": -0.59, "adatom's_Hirshfeld_moment_muB": 0.0, "change_in_the_work_function_eV": 0.31, "adatom's_rough_share_of_the_motion_along_the_path": 1.0, "atoms_around_the_adatom_A": "Cl 0.00 0.00 0.00; Ag 0.09 2.02 -1.59; Ag 0.09 -2.02 -1.59; Ag -1.38 -0.01 -3.05; Ag 1.56 -0.01 -3.04; Ag -2.82 2.03 -1.65; Ag -2.82 -2.04 -1.65; Ag 3.00 2.02 -1.65; Ag 2.99 -2.04 -1.65"}, "saddle of the hop in another direction": {"energy_over_the_lowest_site_eV": 0.032, "place": "a short bridge, on a row", "nearest_neighbours_A": "2 Ag at 2.50", "height_over_the_clean_slab's_outermost_atom_A": 2.08, "most_displaced_atom_of_the_slab": "Ag, by 0.10 Å", "adatom's_Bader_charge_e": -0.59, "adatom's_Hirshfeld_moment_muB": 0.0, "change_in_the_work_function_eV": 0.49, "adatom's_rough_share_of_the_motion_along_the_path": 1.0, "atoms_around_the_adatom_A": "Cl 0.00 0.00 0.00; Ag 1.50 -0.14 -2.00; Ag -1.50 -0.14 -2.00; Ag 0.00 1.90 -3.43; Ag 0.00 -2.18 -3.43; Ag 1.44 3.93 -2.09; Ag -1.44 3.93 -2.09"}}, "in_the_other_searches": {"PBEsol": {"lowest site": {"place": "0.3 Å from a short bridge, on a row", "nearest_neighbours_A": "2 Ag at 2.47", "size_of_the_adatom's_moment_muB": 0.0}, "saddle of the easiest hop": {"place": "0.3 Å from a hollow of the trough", "nearest_neighbours_A": "1 Ag at 2.62, 1 Ag at 2.82, 1 Ag at 2.85, 1 Ag at 2.90, 1 Ag at 3.09", "size_of_the_adatom's_moment_muB": 0.0}}, "RPBE": {"lowest site": {"place": "a short bridge, on a row", "nearest_neighbours_A": "2 Ag at 2.56", "size_of_the_adatom's_moment_muB": 0.0}, "saddle of the easiest hop": {"place": "0.5 Å from a hollow of the trough", "nearest_neighbours_A": "1 Ag at 2.64, 1 Ag at 2.98, 1 Ag at 3.08, 1 Ag at 3.16", "size_of_the_adatom's_moment_muB": 0.0}}}, "clean_surface": {"work_function_eV": {"r²SCAN+rVV10": 4.19, "PBEsol": 4.29, "RPBE": 3.98}, "top_layer's_d_band_centre_from_the_Fermi_level_eV": {"r²SCAN+rVV10": {"Ag": -4.32}}}, "free_atom": {"moment_muB": {"r²SCAN+rVV10": 1.0, "PBEsol": 1.0, "RPBE": 1.0}}, "run_times": ["r²SCAN+rVV10 relaxation of a bulk metal in the DFT code (1 atoms): 8 s on 8 vCPUs (AMD EPYC).", "r²SCAN+rVV10 relaxation of a clean slab (84 atoms): 518 s on 16 vCPUs (AMD EPYC).", "search for sites and paths on the learned potential PET-MAD-S v1.6.0 (85 atoms): 99 s on 8 vCPUs (Intel Xeon).", "r²SCAN+rVV10 single points that steer the search in the DFT code, 4 runs (85 atoms): 10 to 19 s each on one H100.", "search for sites and paths on the learned potential PET-MAD-S v1.6.0, corrected to the DFT points so far, 9 runs (85 atoms): 86 to 375 s each on 8 vCPUs (AMD EPYC, Intel Xeon).", "r²SCAN+rVV10 points that settle a minimum, and its search for lower states, in the DFT code (85 atoms): 76 s on one H100.", "r²SCAN+rVV10 points that settle a saddle, and its search for lower states, in the DFT code, 3 runs (85 atoms): 46 to 60 s each on one H100.", "r²SCAN+rVV10 single point of a clean slab, with the search for lower states, in the DFT code (84 atoms): 584 s on 16 vCPUs (AMD EPYC).", "r²SCAN+rVV10 states of a free atom in the DFT code (1 atoms): 175 s on 8 vCPUs (AMD EPYC).", "r²SCAN+rVV10 single points for the adatom's vibrations in the DFT code, 3 runs (85 atoms): 22 to 25 s each on one H100.", "PBEsol relaxation of a bulk metal in the DFT code (1 atoms): 8 s on 8 vCPUs (AMD EPYC).", "PBEsol relaxation of a clean slab, 2 runs (84 atoms): 24 to 316 s each on 16 vCPUs (AMD EPYC).", "PBEsol single point of a clean slab, with the search for lower states, in the DFT code (84 atoms): 492 s on 16 vCPUs (AMD EPYC).", "PBEsol states of a free atom in the DFT code (1 atoms): 29 s on 8 vCPUs (AMD EPYC).", "PBEsol points that settle a minimum, and its search for lower states, in the DFT code, 2 runs (85 atoms): 30 to 96 s each on one H100.", "PBEsol points that settle a saddle, and its search for lower states, in the DFT code, 3 runs (85 atoms): 28 to 39 s each on one H100.", "PBEsol single points that steer the search in the DFT code (85 atoms): 9 s on one H100.", "RPBE relaxation of a bulk metal in the DFT code (1 atoms): 8 s on 8 vCPUs (AMD EPYC).", "RPBE relaxation of a clean slab, 2 runs (84 atoms): 24 to 328 s each on 16 vCPUs (AMD EPYC).", "RPBE single point of a clean slab, with the search for lower states, in the DFT code (84 atoms): 362 s on 16 vCPUs (AMD EPYC).", "RPBE states of a free atom in the DFT code (1 atoms): 31 s on 8 vCPUs (AMD EPYC).", "RPBE points that settle a minimum, and its search for lower states, in the DFT code, 2 runs (85 atoms): 35 to 51 s each on one H100.", "RPBE points that settle a saddle, and its search for lower states, in the DFT code, 3 runs (85 atoms): 32 to 33 s each on one H100.", "RPBE single points that steer the search in the DFT code (85 atoms): 20 s on one H100."]}